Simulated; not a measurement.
{"formula": "RbAgSe", "space_group": "P-6m2", "property": "electric field gradients and quadrupole couplings", "method": {"name": "r²SCAN+rVV10", "program": "dft", "known_error": "In our tests on 74 crystals, 83 quadrupole couplings of various elements lay typically 10% from the measured ones, and within 25% four times in five, though small ones can be far off."}, "notes": ["The gradients are for atoms at rest. Vzz is the tensor's principal value of largest size. A coupling is the size of eQVzz/h, for the isotope's tabulated quadrupole moment Q (Stone, IAEA, INDC(NDS)-0833, 2021).", "The remaining notes are on the crystal's structure and ground state.", "r²SCAN+rVV10 puts Cu's and Ag's filled d levels too high, so such a compound's gap is typically 0.6 to 1.1 eV too narrow, and can close."], "structure": {"cell": {"a": 4.525, "c": 4.906}, "sites": [["Rb", "1a", 0, 0, 0], ["Ag", "1d", "1/3", "2/3", 0.5], ["Se", "1f", "2/3", "1/3", 0.5]], "relaxed_in": "r²SCAN+rVV10", "starting_structure": "a calculated one from the Alexandria database"}, "values": {"sites": {"Rb": {"Vzz_1e21_V_per_m2": -3.03, "asymmetry": 0.0, "Vzz_axis": "along c", "isotope": "87Rb", "quadrupole_coupling_size_MHz": 9.79, "highest_NQR_line_MHz": 4.9}, "Ag": {"Vzz_1e21_V_per_m2": 20.5, "asymmetry": 0.0}, "Se": {"Vzz_1e21_V_per_m2": -16.2, "asymmetry": 0.0}}}, "ground_state": {"method": "r²SCAN+rVV10", "program": "dft", "energy_above_hull_meV_per_atom": 9, "magnetic_order": "none"}, "notes_on_the_results": {"notes": ["The remaining notes are on the crystal's structure and ground state.", "The crystal lies 9 meV per atom above another structure of this formula, one from our own calculations in space group P6_3/mmc."]}, "run_times": {"this_property": ["r²SCAN+rVV10 single point with electric field gradients (3 atoms, 8×8×8 k-mesh): 16 s on 4 vCPUs (Intel Xeon)."]}}